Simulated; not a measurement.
{"material": "amorphous Ti₀.₈Tm₀.₂O₁.₉ on 4H-SiC", "family": "amorphous insulators on GaN and silicon carbide", "design": {"channel": "4H-SiC", "host": "Ti", "guest": "Tm", "share": 0.2, "nitrogen": 0}, "what": "one periodic stack of amorphous Ti₀.₈Tm₀.₂O₁.₉ and 4H-SiC(0001), with two interfaces", "formula": "Ti24Tm6C120H24O69Si120", "method": "Quenched from the melt with the learned potential PET-MAD, and partly relaxed in r²SCAN (our DFT code) with the channel's inner planes held. The barriers use this stack's line-up, HSE06 edges for the channel, and dielectric-dependent PBE0 edges for the vibrating glass. The channel is two mirrored halves, whose backs are capped with hydrogen and face each other across a gap.", "check_against_measurements": {"summary": "Barriers for holes were compared with 18 photoemission values from three groups, mostly of simple oxides on GaN. A change of insulator within one group's values was 0.63 eV off, against 1.03 eV for predicting no change, but among the metal oxides alone it was hardly better than predicting no change. Barriers for electrons failed the same check (1.6 eV off, no better than no change), and oxynitrides, the interface's own dipole and the other properties are unchecked.", "properties": {"barrier for holes": {"bar": "missed, with an error in a change of 0.63 eV, where 0.5 was allowed and predicting no change gives 1.03", "least_change_taken_as_resolved": "0.65 eV"}}, "failed": {"barrier for electrons": "an error in a change of 1.63 eV, against a bar of 0.50 and 1.60 for predicting no change"}}, "known_limit": "Against 12 measured cases on GaN and SiC, ten of this method's conduction edges were within about 0.8 eV, as often high as low. MgO's was about 3 eV too low, and that of an oxide of Al and Ti 1.5 eV too high. So a change in the barrier for electrons between insulators was no better than predicting none. Where our DFT code holds a lanthanide's 4f shell in the core, it uses pslibrary's PAW files with an added f projector. That projector was set by agreement with VASP, so a repeat in VASP isn't wholly independent.", "caveats": ["The learned potential treated Tm as Lu. DFT has Tm with its 4f shell in the core, so the edges leave out any 4f levels.", "By our own rule, a cell is partly crystallised if its cations' strongest Bragg peak is over half a perfect crystal's. Glassy ones have 0.15 to 0.4 of it, and some lie between.", "The hybrid's gaps of these glasses can miss those of real films by about 2 eV either way. Silica's is 9.9 eV against a measured 8.9 (Afanas'ev and Stesmans, 2000), and MgO's barriers on GaN are 2.3 eV for holes and 0.1 for electrons, against a measured 1.2 and 2.8 (Supardan and colleagues, 2019)."], "quench_ps": 13.8, "partly_crystallised": false, "strongest_bragg_peak_of_the_cations": 0.351, "barriers_ev": {"electrons": -0.634, "holes": 2.318}, "r2scan_gap_at_one_k_point_ev": 1.64, "largest_force_left_ev_angstrom": 0.105, "structure_from_learned_potential": {"lattice_angstrom": [[9.228, 5.328, 0.0], [-9.228, 5.328, 0.0], [0.0, 0.0, 42.694]], "sites_fractional": [["Si", 0.0063, 0.5001, 0.6399], ["Si", 0.1707, 0.8339, 0.6423], ["Si", 0.9961, 0.9939, 0.6422], ["Si", 0.1657, 0.3304, 0.6415], ["Si", 0.3322, 0.6612, 0.6428], ["Si", 0.3344, 0.164, 0.6417], ["Si", 0.4959, 0.4958, 0.6432], ["Si", 0.6668, 0.8306, 0.6428], ["Si", 0.4969, 0.9959, 0.6426], ["Si", 0.6621, 0.3286, 0.6416], ["Si", 0.831, 0.6604, 0.6427], ["Si", 0.8333, 0.1659, 0.6407], ["C", 0.1714, 0.669, 0.6268], ["C", 0.3343, 0.9986, 0.6265], ["C", 0.1645, 0.1616, 0.6282], ["C", 0.3319, 0.497, 0.6269], ["C", 0.4998, 0.8299, 0.6284], ["C", 0.4977, 0.332, 0.627], ["C", 0.6658, 0.6635, 0.6284], ["C", 0.8318, 0.997, 0.6272], ["C", 0.6641, 0.1622, 0.6274], ["C", 0.8333, 0.4969, 0.6272], ["C", 0.9989, 0.8285, 0.6282], ["C", 0.0001, 0.33, 0.6261], ["Si", 0.168, 0.6676, 0.5829], ["Si", 0.3337, 0.9997, 0.5828], ["Si", 0.1662, 0.1657, 0.5833], ["Si", 0.3331, 0.4997, 0.583], ["Si", 0.4998, 0.8327, 0.5835], ["Si", 0.4994, 0.3334, 0.5831], ["Si", 0.6664, 0.6661, 0.5835], ["Si", 0.8329, 0.9992, 0.583], ["Si", 0.6658, 0.1657, 0.583], ["Si", 0.8331, 0.4998, 0.5831], ["Si", 0.9997, 0.8322, 0.5834], ["Si", 0.0, 0.3326, 0.5824], ["C", 0.1667, 0.5, 0.5683], ["C", 0.3333, 0.8333, 0.5683], ["C", 0.1667, 1.0, 0.5683], ["C", 0.3333, 0.3333, 0.5683], ["C", 0.5, 0.6667, 0.5683], ["C", 0.5, 0.1667, 0.5683], ["C", 0.6667, 0.5, 0.5683], ["C", 0.8333, 0.8333, 0.5683], ["C", 0.6667, 1.0, 0.5683], ["C", 0.8333, 0.3333, 0.5683], ["C", 0.0, 0.6667, 0.5683], ["C", 0.0, 0.1667, 0.5683], ["Si", 0.1667, 0.5, 0.5239], ["Si", 0.3333, 0.8333, 0.5239], ["Si", 0.1667, 1.0, 0.5239], ["Si", 0.3333, 0.3333, 0.5239], ["Si", 0.5, 0.6667, 0.5239], ["Si", 0.5, 0.1667, 0.5239], ["Si", 0.6667, 0.5, 0.5239], ["Si", 0.8333, 0.8333, 0.5239], ["Si", 0.6667, 1.0, 0.5239], ["Si", 0.8333, 0.3333, 0.5239], ["Si", 0.0, 0.6667, 0.5239], ["Si", 0.0, 0.1667, 0.5239], ["C", 0.1667, 0.6667, 0.5091], ["C", 0.3333, 0.0, 0.5091], ["C", 0.1667, 0.1667, 0.5091], ["C", 0.3333, 0.5, 0.5091], ["C", 0.5, 0.8333, 0.5091], ["C", 0.5, 0.3333, 0.5091], ["C", 0.6667, 0.6667, 0.5091], ["C", 0.8333, 0.0, 0.5091], ["C", 0.6667, 0.1667, 0.5091], ["C", 0.8333, 0.5, 0.5091], ["C", 0.0, 0.8333, 0.5091], ["C", 0.0, 0.3333, 0.5091], ["Si", 0.1667, 0.6667, 0.4649], ["Si", 0.3333, 0.0, 0.4649], ["Si", 0.1667, 0.1667, 0.4649], ["Si", 0.3333, 0.5, 0.4649], ["Si", 0.5, 0.8333, 0.4649], ["Si", 0.5, 0.3333, 0.4649], ["Si", 0.6667, 0.6667, 0.4649], ["Si", 0.8333, 0.0, 0.4649], ["Si", 0.6667, 0.1667, 0.4649], ["Si", 0.8333, 0.5, 0.4649], ["Si", 0.0, 0.8333, 0.4649], ["Si", 0.0, 0.3333, 0.4649], ["C", 1.0, 0.5, 0.4503], ["C", 0.1667, 0.8333, 0.4503], ["C", 0.0, 0.0, 0.4503], ["C", 0.1667, 0.3333, 0.4503], ["C", 0.3333, 0.6667, 0.4503], ["C", 0.3333, 0.1667, 0.4503], ["C", 0.5, 0.5, 0.4503], ["C", 0.6667, 0.8333, 0.4503], ["C", 0.5, 1.0, 0.4503], ["C", 0.6667, 0.3333, 0.4503], ["C", 0.8333, 0.6667, 0.4503], ["C", 0.8333, 0.1667, 0.4503], ["Si", 1.0, 0.5, 0.406], ["Si", 0.1667, 0.8333, 0.406], ["Si", 0.0, 0.0, 0.406], ["Si", 0.1667, 0.3333, 0.406], ["Si", 0.3333, 0.6667, 0.406], ["Si", 0.3333, 0.1667, 0.406], ["Si", 0.5, 0.5, 0.406], ["Si", 0.6667, 0.8333, 0.406], ["Si", 0.5, 1.0, 0.406], ["Si", 0.6667, 0.3333, 0.406], ["Si", 0.8333, 0.6667, 0.406], ["Si", 0.8333, 0.1667, 0.406], ["C", 0.1667, 0.6667, 0.3912], ["C", 0.3333, 0.0, 0.3912], ["C", 0.1667, 0.1667, 0.3912], ["C", 0.3333, 0.5, 0.3912], ["C", 0.5, 0.8333, 0.3912], ["C", 0.5, 0.3333, 0.3912], ["C", 0.6667, 0.6667, 0.3912], ["C", 0.8333, 0.0, 0.3912], ["C", 0.6667, 0.1667, 0.3912], ["C", 0.8333, 0.5, 0.3912], ["C", 0.0, 0.8333, 0.3912], ["C", 0.0, 0.3333, 0.3912], ["H", 0.1667, 0.6667, 0.3661], ["H", 0.3333, 0.0, 0.3661], ["H", 0.1667, 0.1667, 0.3661], ["H", 0.3333, 0.5, 0.3661], ["H", 0.5, 0.8333, 0.3661], ["H", 0.5, 0.3333, 0.3661], ["H", 0.6667, 0.6667, 0.3661], ["H", 0.8333, 0.0, 0.3661], ["H", 0.6667, 0.1667, 0.3661], ["H", 0.8333, 0.5, 0.3661], ["H", 0.0, 0.8333, 0.3661], ["H", 0.0, 0.3333, 0.3661], ["Si", 0.9986, 0.5016, 0.9998], ["Si", 0.1696, 0.8389, 0.0001], ["Si", 0.0008, 0.0062, 0.0001], ["Si", 0.1657, 0.3352, 0.0008], ["Si", 0.3333, 0.672, 0.0002], ["Si", 0.3342, 0.171, 0.9993], ["Si", 0.5004, 0.5042, 0.9988], ["Si", 0.6682, 0.8394, 0.9993], ["Si", 0.5017, 0.0033, 0.0006], ["Si", 0.672, 0.3402, 0.9978], ["Si", 0.8342, 0.6734, 0.9999], ["Si", 0.8326, 0.1693, 0.0011], ["C", 0.1654, 0.6692, 0.0144], ["C", 0.3356, 0.004, 0.0149], ["C", 0.1672, 0.1699, 0.0153], ["C", 0.3332, 0.5035, 0.0138], ["C", 0.5015, 0.8363, 0.015], ["C", 0.5034, 0.3382, 0.0133], ["C", 0.6659, 0.6712, 0.0142], ["C", 0.8339, 0.0033, 0.0152], ["C", 0.6673, 0.1712, 0.0144], ["C", 0.8345, 0.5057, 0.0144], ["C", 0.0028, 0.8395, 0.0143], ["C", 0.9992, 0.3356, 0.0152], ["Si", 0.1662, 0.667, 0.0588], ["Si", 0.3337, 0.0007, 0.0589], ["Si", 0.1666, 0.167, 0.059], ["Si", 0.3335, 0.5006, 0.0586], ["Si", 0.5004, 0.8337, 0.059], ["Si", 0.501, 0.3343, 0.0581], ["Si", 0.6662, 0.6673, 0.0586], ["Si", 0.8334, 0.0004, 0.0591], ["Si", 0.6666, 0.1677, 0.0588], ["Si", 0.8333, 0.5009, 0.0586], ["Si", 0.0007, 0.8345, 0.0587], ["Si", 0.9997, 0.3336, 0.0591], ["C", 0.1667, 0.5, 0.0736], ["C", 0.3333, 0.8333, 0.0736], ["C", 0.1667, 1.0, 0.0736], ["C", 0.3333, 0.3333, 0.0736], ["C", 0.5, 0.6667, 0.0736], ["C", 0.5, 0.1667, 0.0736], ["C", 0.6667, 0.5, 0.0736], ["C", 0.8333, 0.8333, 0.0736], ["C", 0.6667, 1.0, 0.0736], ["C", 0.8333, 0.3333, 0.0736], ["C", 0.0, 0.6667, 0.0736], ["C", 0.0, 0.1667, 0.0736], ["Si", 0.1667, 0.5, 0.1179], ["Si", 0.3333, 0.8333, 0.1179], ["Si", 0.1667, 1.0, 0.1179], ["Si", 0.3333, 0.3333, 0.1179], ["Si", 0.5, 0.6667, 0.1179], ["Si", 0.5, 0.1667, 0.1179], ["Si", 0.6667, 0.5, 0.1179], ["Si", 0.8333, 0.8333, 0.1179], ["Si", 0.6667, 1.0, 0.1179], ["Si", 0.8333, 0.3333, 0.1179], ["Si", 0.0, 0.6667, 0.1179], ["Si", 0.0, 0.1667, 0.1179], ["C", 0.1667, 0.6667, 0.1327], ["C", 0.3333, 0.0, 0.1327], ["C", 0.1667, 0.1667, 0.1327], ["C", 0.3333, 0.5, 0.1327], ["C", 0.5, 0.8333, 0.1327], ["C", 0.5, 0.3333, 0.1327], ["C", 0.6667, 0.6667, 0.1327], ["C", 0.8333, 0.0, 0.1327], ["C", 0.6667, 0.1667, 0.1327], ["C", 0.8333, 0.5, 0.1327], ["C", 0.0, 0.8333, 0.1327], ["C", 0.0, 0.3333, 0.1327], ["Si", 0.1667, 0.6667, 0.1769], ["Si", 0.3333, 0.0, 0.1769], ["Si", 0.1667, 0.1667, 0.1769], ["Si", 0.3333, 0.5, 0.1769], ["Si", 0.5, 0.8333, 0.1769], ["Si", 0.5, 0.3333, 0.1769], ["Si", 0.6667, 0.6667, 0.1769], ["Si", 0.8333, 0.0, 0.1769], ["Si", 0.6667, 0.1667, 0.1769], ["Si", 0.8333, 0.5, 0.1769], ["Si", 0.0, 0.8333, 0.1769], ["Si", 0.0, 0.3333, 0.1769], ["C", 1.0, 0.5, 0.1915], ["C", 0.1667, 0.8333, 0.1915], ["C", 0.0, 0.0, 0.1915], ["C", 0.1667, 0.3333, 0.1915], ["C", 0.3333, 0.6667, 0.1915], ["C", 0.3333, 0.1667, 0.1915], ["C", 0.5, 0.5, 0.1915], ["C", 0.6667, 0.8333, 0.1915], ["C", 0.5, 1.0, 0.1915], ["C", 0.6667, 0.3333, 0.1915], ["C", 0.8333, 0.6667, 0.1915], ["C", 0.8333, 0.1667, 0.1915], ["Si", 1.0, 0.5, 0.2359], ["Si", 0.1667, 0.8333, 0.2359], ["Si", 0.0, 0.0, 0.2359], ["Si", 0.1667, 0.3333, 0.2359], ["Si", 0.3333, 0.6667, 0.2359], ["Si", 0.3333, 0.1667, 0.2359], ["Si", 0.5, 0.5, 0.2359], ["Si", 0.6667, 0.8333, 0.2359], ["Si", 0.5, 1.0, 0.2359], ["Si", 0.6667, 0.3333, 0.2359], ["Si", 0.8333, 0.6667, 0.2359], ["Si", 0.8333, 0.1667, 0.2359], ["C", 0.1667, 0.6667, 0.2507], ["C", 0.3333, 0.0, 0.2507], ["C", 0.1667, 0.1667, 0.2507], ["C", 0.3333, 0.5, 0.2507], ["C", 0.5, 0.8333, 0.2507], ["C", 0.5, 0.3333, 0.2507], ["C", 0.6667, 0.6667, 0.2507], ["C", 0.8333, 0.0, 0.2507], ["C", 0.6667, 0.1667, 0.2507], ["C", 0.8333, 0.5, 0.2507], ["C", 0.0, 0.8333, 0.2507], ["C", 0.0, 0.3333, 0.2507], ["H", 0.1667, 0.6667, 0.2757], ["H", 0.3333, 0.0, 0.2757], ["H", 0.1667, 0.1667, 0.2757], ["H", 0.3333, 0.5, 0.2757], ["H", 0.5, 0.8333, 0.2757], ["H", 0.5, 0.3333, 0.2757], ["H", 0.6667, 0.6667, 0.2757], ["H", 0.8333, 0.0, 0.2757], ["H", 0.6667, 0.1667, 0.2757], ["H", 0.8333, 0.5, 0.2757], ["H", 0.0, 0.8333, 0.2757], ["H", 0.0, 0.3333, 0.2757], ["O", 0.0249, 0.504, 0.677], ["O", 0.0541, 0.7684, 0.8528], ["O", 0.6373, 0.4473, 0.8246], ["Ti", 0.1462, 0.4562, 0.8274], ["Tm", 0.4847, 0.8254, 0.7146], ["Ti", 0.2662, 0.4721, 0.71], ["O", 0.9797, 0.8479, 0.9111], ["O", 0.9037, 0.5263, 0.9027], ["O", 0.6798, 0.666, 0.9087], ["O", 0.8647, 0.7336, 0.8065], ["O", 0.9856, 0.0098, 0.7927], ["O", 0.1869, 0.9458, 0.7976], ["O", 0.4991, 0.8605, 0.9122], ["O", 0.3544, 0.0134, 0.9109], ["O", 0.6889, 0.9048, 0.7958], ["O", 0.8199, 0.0121, 0.9098], ["Ti", 0.5051, 0.2613, 0.8188], ["Ti", 0.0556, 0.6274, 0.875], ["O", 0.0999, 0.1612, 0.9045], ["O", 0.3302, 0.6944, 0.9622], ["O", 0.783, 0.1357, 0.841], ["Ti", 0.2769, 0.8422, 0.7827], ["O", 0.835, 0.6934, 0.9624], ["Ti", 0.8439, 0.0274, 0.7039], ["O", 0.9565, 0.4534, 0.8462], ["Ti", 0.3988, 0.4731, 0.7724], ["Tm", 0.8484, 0.4574, 0.7024], ["O", 0.9613, 0.3047, 0.9102], ["Ti", 0.3567, 0.0379, 0.7086], ["O", 0.5359, 0.8192, 0.8534], ["Tm", 0.0121, 0.8209, 0.7123], ["O", 0.3434, 0.155, 0.6798], ["O", 0.3387, 0.8638, 0.742], ["O", 0.1481, 0.3239, 0.9625], ["Ti", 0.8287, 0.9389, 0.7659], ["Tm", 0.6369, 0.6099, 0.718], ["O", 0.3068, 0.4997, 0.8039], ["O", 0.1003, 0.2964, 0.8497], ["Ti", 0.8411, 0.3137, 0.8193], ["O", 0.9703, 0.09, 0.7377], ["O", 0.1547, 0.6449, 0.7901], ["Ti", 0.3878, 0.709, 0.881], ["O", 0.6586, 0.3261, 0.679], ["O", 0.9942, 0.0134, 0.9611], ["Ti", 0.6681, 0.2822, 0.7557], ["Ti", 0.331, 0.8349, 0.9376], ["O", 0.336, 0.6511, 0.6815], ["O", 0.1813, 0.8512, 0.6806], ["Ti", 0.6099, 0.9602, 0.8247], ["O", 0.4892, 0.499, 0.6812], ["O", 0.8334, 0.3132, 0.7395], ["O", 0.6976, 0.3506, 0.9599], ["O", 0.8246, 0.7961, 0.7403], ["Ti", 0.0215, 0.8857, 0.8241], ["O", 0.2224, 0.7183, 0.9035], ["O", 0.6717, 0.1757, 0.9117], ["O", 0.4403, 0.6147, 0.7354], ["O", 0.5936, 0.5896, 0.7761], ["O", 0.3794, 0.2834, 0.7922], ["O", 0.6804, 0.4557, 0.7435], ["O", 0.171, 0.3366, 0.6797], ["O", 0.6321, 0.2075, 0.7991], ["Ti", 0.666, 0.0034, 0.9316], ["Ti", 0.0211, 0.5109, 0.7624], ["O", 0.1959, 0.0051, 0.7319], ["O", 0.188, 0.8528, 0.9613], ["O", 0.3918, 0.5561, 0.8956], ["Ti", 0.7402, 0.562, 0.7907], ["O", 0.6728, 0.8381, 0.6821], ["O", 0.4336, 0.9155, 0.8064], ["O", 0.2863, 0.3448, 0.7409], ["Ti", 0.5138, 0.5109, 0.9183], ["Ti", 0.9684, 0.1341, 0.8716], ["O", 0.5042, 0.1535, 0.7358], ["O", 0.2231, 0.6181, 0.8536], ["O", 0.4789, 0.9828, 0.6815], ["O", 0.7, 0.9629, 0.7347], ["O", 0.8386, 0.4547, 0.7885], ["Tm", 0.1732, 0.0255, 0.9289], ["O", 0.496, 0.5102, 0.9607], ["O", 0.8274, 0.6513, 0.6824], ["O", 0.5055, 0.9922, 0.962], ["Ti", 0.5083, 0.178, 0.8977], ["O", 0.4742, 0.1642, 0.8548], ["O", 0.6813, 0.8612, 0.9607], ["Tm", 0.1752, 0.1349, 0.765], ["O", 0.8379, 0.1626, 0.6795], ["O", 0.9791, 0.9934, 0.8529], ["Ti", 0.8282, 0.8124, 0.9316], ["O", 0.3212, 0.1664, 0.9622], ["O", 0.9853, 0.6298, 0.7383], ["Ti", 0.005, 0.2013, 0.9366], ["O", 0.9877, 0.4853, 0.9616], ["O", 0.829, 0.1646, 0.9619], ["O", 0.5004, 0.34, 0.9053], ["O", 0.9733, 0.9766, 0.6809], ["Ti", 0.8513, 0.3826, 0.9314], ["O", 0.9975, 0.3462, 0.7957], ["O", 0.1371, 0.4821, 0.7351]]}, "structure_after_r2scan": {"lattice_angstrom": [[9.228, 5.328, 0.0], [-9.228, 5.328, 0.0], [0.0, 0.0, 42.694]], "sites_fractional": [["Si", 0.0059, 0.4998, 0.6398], ["Si", 0.1704, 0.8337, 0.642], ["Si", 0.9957, 0.9935, 0.6421], ["Si", 0.1654, 0.33, 0.6412], ["Si", 0.3313, 0.6602, 0.6426], ["Si", 0.3342, 0.1641, 0.6413], ["Si", 0.4949, 0.4951, 0.6428], ["Si", 0.6665, 0.8304, 0.6427], ["Si", 0.4967, 0.9954, 0.6422], ["Si", 0.6618, 0.3283, 0.6414], ["Si", 0.8303, 0.6589, 0.6427], ["Si", 0.8331, 0.1655, 0.6407], ["C", 0.1708, 0.6686, 0.6267], ["C", 0.3341, 0.9986, 0.6264], ["C", 0.1642, 0.1613, 0.6282], ["C", 0.3313, 0.4964, 0.6267], ["C", 0.4993, 0.8292, 0.6284], ["C", 0.4976, 0.3318, 0.6269], ["C", 0.6655, 0.6631, 0.6285], ["C", 0.8318, 0.997, 0.6271], ["C", 0.6641, 0.1619, 0.6275], ["C", 0.833, 0.4961, 0.6272], ["C", 0.9984, 0.828, 0.6283], ["C", 0.9997, 0.3297, 0.6262], ["Si", 0.1681, 0.6676, 0.5828], ["Si", 0.3337, 0.9997, 0.5827], ["Si", 0.1661, 0.1656, 0.5832], ["Si", 0.333, 0.4995, 0.5829], ["Si", 0.4997, 0.8325, 0.5834], ["Si", 0.4994, 0.3333, 0.5829], ["Si", 0.6664, 0.6659, 0.5835], ["Si", 0.8328, 0.9992, 0.5829], ["Si", 0.6659, 0.1655, 0.5831], ["Si", 0.8331, 0.4996, 0.583], ["Si", 0.9995, 0.832, 0.5834], ["Si", 0.9999, 0.3325, 0.5825], ["C", 0.1667, 0.5, 0.5683], ["C", 0.3333, 0.8333, 0.5683], ["C", 0.1667, 1.0, 0.5683], ["C", 0.3333, 0.3333, 0.5683], ["C", 0.5, 0.6667, 0.5683], ["C", 0.5, 0.1667, 0.5683], ["C", 0.6667, 0.5, 0.5683], ["C", 0.8333, 0.8333, 0.5683], ["C", 0.6667, 1.0, 0.5683], ["C", 0.8333, 0.3333, 0.5683], ["C", 0.0, 0.6667, 0.5683], ["C", 0.0, 0.1667, 0.5683], ["Si", 0.1667, 0.5, 0.5239], ["Si", 0.3333, 0.8333, 0.5239], ["Si", 0.1667, 1.0, 0.5239], ["Si", 0.3333, 0.3333, 0.5239], ["Si", 0.5, 0.6667, 0.5239], ["Si", 0.5, 0.1667, 0.5239], ["Si", 0.6667, 0.5, 0.5239], ["Si", 0.8333, 0.8333, 0.5239], ["Si", 0.6667, 1.0, 0.5239], ["Si", 0.8333, 0.3333, 0.5239], ["Si", 0.0, 0.6667, 0.5239], ["Si", 0.0, 0.1667, 0.5239], ["C", 0.1667, 0.6667, 0.5091], ["C", 0.3333, 0.0, 0.5091], ["C", 0.1667, 0.1667, 0.5091], ["C", 0.3333, 0.5, 0.5091], ["C", 0.5, 0.8333, 0.5091], ["C", 0.5, 0.3333, 0.5091], ["C", 0.6667, 0.6667, 0.5091], ["C", 0.8333, 0.0, 0.5091], ["C", 0.6667, 0.1667, 0.5091], ["C", 0.8333, 0.5, 0.5091], ["C", 0.0, 0.8333, 0.5091], ["C", 0.0, 0.3333, 0.5091], ["Si", 0.1667, 0.6667, 0.4649], ["Si", 0.3333, 0.0, 0.4649], ["Si", 0.1667, 0.1667, 0.4649], ["Si", 0.3333, 0.5, 0.4649], ["Si", 0.5, 0.8333, 0.4649], ["Si", 0.5, 0.3333, 0.4649], ["Si", 0.6667, 0.6667, 0.4649], ["Si", 0.8333, 0.0, 0.4649], ["Si", 0.6667, 0.1667, 0.4649], ["Si", 0.8333, 0.5, 0.4649], ["Si", 0.0, 0.8333, 0.4649], ["Si", 0.0, 0.3333, 0.4649], ["C", 1.0, 0.5, 0.4503], ["C", 0.1667, 0.8333, 0.4503], ["C", 0.0, 0.0, 0.4503], ["C", 0.1667, 0.3333, 0.4503], ["C", 0.3333, 0.6667, 0.4503], ["C", 0.3333, 0.1667, 0.4503], ["C", 0.5, 0.5, 0.4503], ["C", 0.6667, 0.8333, 0.4503], ["C", 0.5, 1.0, 0.4503], ["C", 0.6667, 0.3333, 0.4503], ["C", 0.8333, 0.6667, 0.4503], ["C", 0.8333, 0.1667, 0.4503], ["Si", 1.0, 0.5, 0.406], ["Si", 0.1667, 0.8333, 0.406], ["Si", 0.0, 0.0, 0.406], ["Si", 0.1667, 0.3333, 0.406], ["Si", 0.3333, 0.6667, 0.406], ["Si", 0.3333, 0.1667, 0.406], ["Si", 0.5, 0.5, 0.406], ["Si", 0.6667, 0.8333, 0.406], ["Si", 0.5, 1.0, 0.406], ["Si", 0.6667, 0.3333, 0.406], ["Si", 0.8333, 0.6667, 0.406], ["Si", 0.8333, 0.1667, 0.406], ["C", 0.1667, 0.6667, 0.3912], ["C", 0.3333, 0.0, 0.3912], ["C", 0.1667, 0.1667, 0.3912], ["C", 0.3333, 0.5, 0.3912], ["C", 0.5, 0.8333, 0.3912], ["C", 0.5, 0.3333, 0.3912], ["C", 0.6667, 0.6667, 0.3912], ["C", 0.8333, 0.0, 0.3912], ["C", 0.6667, 0.1667, 0.3912], ["C", 0.8333, 0.5, 0.3912], ["C", 0.0, 0.8333, 0.3912], ["C", 0.0, 0.3333, 0.3912], ["H", 0.1667, 0.6667, 0.3661], ["H", 0.3333, 0.0, 0.3661], ["H", 0.1667, 0.1667, 0.3661], ["H", 0.3333, 0.5, 0.3661], ["H", 0.5, 0.8333, 0.3661], ["H", 0.5, 0.3333, 0.3661], ["H", 0.6667, 0.6667, 0.3661], ["H", 0.8333, 0.0, 0.3661], ["H", 0.6667, 0.1667, 0.3661], ["H", 0.8333, 0.5, 0.3661], ["H", 0.0, 0.8333, 0.3661], ["H", 0.0, 0.3333, 0.3661], ["Si", 0.9983, 0.5006, 0.0002], ["Si", 0.1693, 0.8376, 0.0003], ["Si", 0.0001, 0.0046, 0.0004], ["Si", 0.1651, 0.334, 0.0011], ["Si", 0.3328, 0.6704, 0.0006], ["Si", 0.3334, 0.1701, 0.9995], ["Si", 0.5, 0.5027, 0.9993], ["Si", 0.6678, 0.8379, 0.9997], ["Si", 0.5011, 0.0017, 0.0008], ["Si", 0.6713, 0.3387, 0.9981], ["Si", 0.8337, 0.6715, 0.0002], ["Si", 0.8322, 0.1679, 0.0014], ["C", 0.1651, 0.6682, 0.0145], ["C", 0.3354, 0.0031, 0.0148], ["C", 0.1667, 0.169, 0.0153], ["C", 0.3328, 0.5023, 0.0139], ["C", 0.501, 0.835, 0.015], ["C", 0.5028, 0.3368, 0.0133], ["C", 0.6659, 0.6699, 0.0142], ["C", 0.8335, 0.0022, 0.0152], ["C", 0.6667, 0.1698, 0.0143], ["C", 0.8342, 0.5044, 0.0144], ["C", 0.0023, 0.8379, 0.0142], ["C", 0.9988, 0.3347, 0.0153], ["Si", 0.166, 0.6668, 0.0589], ["Si", 0.3338, 0.0006, 0.0589], ["Si", 0.1665, 0.1667, 0.0591], ["Si", 0.3333, 0.5003, 0.0587], ["Si", 0.5003, 0.8334, 0.059], ["Si", 0.5009, 0.334, 0.0582], ["Si", 0.6662, 0.6671, 0.0586], ["Si", 0.8333, 0.0002, 0.0592], ["Si", 0.6664, 0.1673, 0.0588], ["Si", 0.8331, 0.5007, 0.0587], ["Si", 0.0007, 0.8343, 0.0588], ["Si", 0.9995, 0.3333, 0.0592], ["C", 0.1667, 0.5, 0.0736], ["C", 0.3333, 0.8333, 0.0736], ["C", 0.1667, 1.0, 0.0736], ["C", 0.3333, 0.3333, 0.0736], ["C", 0.5, 0.6667, 0.0736], ["C", 0.5, 0.1667, 0.0736], ["C", 0.6667, 0.5, 0.0736], ["C", 0.8333, 0.8333, 0.0736], ["C", 0.6667, 1.0, 0.0736], ["C", 0.8333, 0.3333, 0.0736], ["C", 0.0, 0.6667, 0.0736], ["C", 0.0, 0.1667, 0.0736], ["Si", 0.1667, 0.5, 0.1179], ["Si", 0.3333, 0.8333, 0.1179], ["Si", 0.1667, 1.0, 0.1179], ["Si", 0.3333, 0.3333, 0.1179], ["Si", 0.5, 0.6667, 0.1179], ["Si", 0.5, 0.1667, 0.1179], ["Si", 0.6667, 0.5, 0.1179], ["Si", 0.8333, 0.8333, 0.1179], ["Si", 0.6667, 1.0, 0.1179], ["Si", 0.8333, 0.3333, 0.1179], ["Si", 0.0, 0.6667, 0.1179], ["Si", 0.0, 0.1667, 0.1179], ["C", 0.1667, 0.6667, 0.1327], ["C", 0.3333, 0.0, 0.1327], ["C", 0.1667, 0.1667, 0.1327], ["C", 0.3333, 0.5, 0.1327], ["C", 0.5, 0.8333, 0.1327], ["C", 0.5, 0.3333, 0.1327], ["C", 0.6667, 0.6667, 0.1327], ["C", 0.8333, 0.0, 0.1327], ["C", 0.6667, 0.1667, 0.1327], ["C", 0.8333, 0.5, 0.1327], ["C", 0.0, 0.8333, 0.1327], ["C", 0.0, 0.3333, 0.1327], ["Si", 0.1667, 0.6667, 0.1769], ["Si", 0.3333, 0.0, 0.1769], ["Si", 0.1667, 0.1667, 0.1769], ["Si", 0.3333, 0.5, 0.1769], ["Si", 0.5, 0.8333, 0.1769], ["Si", 0.5, 0.3333, 0.1769], ["Si", 0.6667, 0.6667, 0.1769], ["Si", 0.8333, 0.0, 0.1769], ["Si", 0.6667, 0.1667, 0.1769], ["Si", 0.8333, 0.5, 0.1769], ["Si", 0.0, 0.8333, 0.1769], ["Si", 0.0, 0.3333, 0.1769], ["C", 1.0, 0.5, 0.1915], ["C", 0.1667, 0.8333, 0.1915], ["C", 0.0, 0.0, 0.1915], ["C", 0.1667, 0.3333, 0.1915], ["C", 0.3333, 0.6667, 0.1915], ["C", 0.3333, 0.1667, 0.1915], ["C", 0.5, 0.5, 0.1915], ["C", 0.6667, 0.8333, 0.1915], ["C", 0.5, 1.0, 0.1915], ["C", 0.6667, 0.3333, 0.1915], ["C", 0.8333, 0.6667, 0.1915], ["C", 0.8333, 0.1667, 0.1915], ["Si", 1.0, 0.5, 0.2359], ["Si", 0.1667, 0.8333, 0.2359], ["Si", 0.0, 0.0, 0.2359], ["Si", 0.1667, 0.3333, 0.2359], ["Si", 0.3333, 0.6667, 0.2359], ["Si", 0.3333, 0.1667, 0.2359], ["Si", 0.5, 0.5, 0.2359], ["Si", 0.6667, 0.8333, 0.2359], ["Si", 0.5, 1.0, 0.2359], ["Si", 0.6667, 0.3333, 0.2359], ["Si", 0.8333, 0.6667, 0.2359], ["Si", 0.8333, 0.1667, 0.2359], ["C", 0.1667, 0.6667, 0.2507], ["C", 0.3333, 0.0, 0.2507], ["C", 0.1667, 0.1667, 0.2507], ["C", 0.3333, 0.5, 0.2507], ["C", 0.5, 0.8333, 0.2507], ["C", 0.5, 0.3333, 0.2507], ["C", 0.6667, 0.6667, 0.2507], ["C", 0.8333, 0.0, 0.2507], ["C", 0.6667, 0.1667, 0.2507], ["C", 0.8333, 0.5, 0.2507], ["C", 0.0, 0.8333, 0.2507], ["C", 0.0, 0.3333, 0.2507], ["H", 0.1667, 0.6667, 0.2757], ["H", 0.3333, 0.0, 0.2757], ["H", 0.1667, 0.1667, 0.2757], ["H", 0.3333, 0.5, 0.2757], ["H", 0.5, 0.8333, 0.2757], ["H", 0.5, 0.3333, 0.2757], ["H", 0.6667, 0.6667, 0.2757], ["H", 0.8333, 0.0, 0.2757], ["H", 0.6667, 0.1667, 0.2757], ["H", 0.8333, 0.5, 0.2757], ["H", 0.0, 0.8333, 0.2757], ["H", 0.0, 0.3333, 0.2757], ["O", 0.025, 0.5058, 0.6769], ["O", 0.0549, 0.7599, 0.8523], ["O", 0.6409, 0.4429, 0.8253], ["Ti", 0.1407, 0.4439, 0.8281], ["Tm", 0.4866, 0.8238, 0.7141], ["Ti", 0.2666, 0.4703, 0.7095], ["O", 0.9771, 0.8449, 0.9109], ["O", 0.9035, 0.5217, 0.9029], ["O", 0.6764, 0.6644, 0.9089], ["O", 0.87, 0.7282, 0.805], ["O", 0.9871, 0.0036, 0.7925], ["O", 0.1917, 0.9441, 0.7979], ["O", 0.4993, 0.8557, 0.912], ["O", 0.3547, 0.0105, 0.9112], ["O", 0.6895, 0.8874, 0.7964], ["O", 0.8197, 0.0093, 0.9095], ["Ti", 0.5036, 0.2582, 0.8194], ["Ti", 0.0555, 0.6205, 0.8753], ["O", 0.1009, 0.1563, 0.9047], ["O", 0.3296, 0.6907, 0.9624], ["O", 0.7716, 0.1254, 0.8391], ["Ti", 0.2807, 0.8406, 0.7824], ["O", 0.8344, 0.6891, 0.9625], ["Ti", 0.8445, 0.0263, 0.7038], ["O", 0.9533, 0.4439, 0.8465], ["Ti", 0.3977, 0.4706, 0.7723], ["Tm", 0.848, 0.4489, 0.7028], ["O", 0.9631, 0.3035, 0.9109], ["Ti", 0.3529, 0.0343, 0.7073], ["O", 0.5309, 0.8007, 0.8536], ["Tm", 0.0104, 0.8167, 0.7122], ["O", 0.3422, 0.1553, 0.6796], ["O", 0.3381, 0.858, 0.7419], ["O", 0.1469, 0.322, 0.9628], ["Ti", 0.8288, 0.9329, 0.7655], ["Tm", 0.6348, 0.6014, 0.7175], ["O", 0.2992, 0.4899, 0.8037], ["O", 0.0959, 0.2841, 0.8498], ["Ti", 0.8379, 0.3085, 0.819], ["O", 0.972, 0.0854, 0.7376], ["O", 0.1572, 0.6445, 0.7903], ["Ti", 0.3844, 0.6982, 0.8819], ["O", 0.6579, 0.3272, 0.6789], ["O", 0.993, 0.0101, 0.9612], ["Ti", 0.6627, 0.2742, 0.7553], ["Ti", 0.3314, 0.8306, 0.938], ["O", 0.3358, 0.6498, 0.6815], ["O", 0.1822, 0.8523, 0.6804], ["Ti", 0.609, 0.9428, 0.8249], ["O", 0.4851, 0.4965, 0.681], ["O", 0.828, 0.3018, 0.7397], ["O", 0.6973, 0.3479, 0.9601], ["O", 0.8216, 0.7909, 0.74], ["Ti", 0.0242, 0.879, 0.8235], ["O", 0.2227, 0.7156, 0.9035], ["O", 0.671, 0.17, 0.912], ["O", 0.4421, 0.6139, 0.7352], ["O", 0.5921, 0.5815, 0.7761], ["O", 0.3804, 0.2816, 0.7921], ["O", 0.681, 0.4502, 0.7435], ["O", 0.1697, 0.336, 0.6795], ["O", 0.6259, 0.2075, 0.7984], ["Ti", 0.6642, 0.9986, 0.932], ["Ti", 0.0241, 0.5103, 0.763], ["O", 0.1948, 0.9988, 0.7323], ["O", 0.1875, 0.8498, 0.9613], ["O", 0.3853, 0.5451, 0.8973], ["Ti", 0.7399, 0.5552, 0.791], ["O", 0.6727, 0.8382, 0.6821], ["O", 0.4404, 0.9112, 0.8057], ["O", 0.2896, 0.3438, 0.7404], ["Ti", 0.5136, 0.5065, 0.9191], ["Ti", 0.9689, 0.1215, 0.8728], ["O", 0.5005, 0.1476, 0.7348], ["O", 0.2195, 0.6055, 0.8546], ["O", 0.4782, 0.9807, 0.6812], ["O", 0.7017, 0.961, 0.7353], ["O", 0.8411, 0.4516, 0.7883], ["Tm", 0.173, 0.0204, 0.9298], ["O", 0.4959, 0.5075, 0.961], ["O", 0.8265, 0.6471, 0.6825], ["O", 0.5048, 0.9891, 0.962], ["Ti", 0.5093, 0.1744, 0.898], ["O", 0.4756, 0.1596, 0.8551], ["O", 0.6809, 0.8588, 0.9608], ["Tm", 0.1765, 0.1315, 0.765], ["O", 0.8379, 0.1625, 0.6797], ["O", 0.9793, 0.9834, 0.8528], ["Ti", 0.8268, 0.8077, 0.9322], ["O", 0.3203, 0.1653, 0.9623], ["O", 0.9839, 0.6248, 0.7384], ["Ti", 0.0049, 0.1989, 0.9372], ["O", 0.9887, 0.4853, 0.9619], ["O", 0.829, 0.1627, 0.962], ["O", 0.503, 0.3372, 0.9057], ["O", 0.9722, 0.9746, 0.6808], ["Ti", 0.8523, 0.3804, 0.9324], ["O", 0.995, 0.3392, 0.7958], ["O", 0.1365, 0.4787, 0.735]]}, "definitions": "The barrier for holes is the channel's valence edge less the insulator's, and that for electrons is the insulator's conduction edge less the channel's. By our own rule, the glass's valence edge passes over one filled level for every 20 anions, which in oxides usually puts it 0.2 to 0.7 eV under the highest, and with nitrogen can put it further. Its conduction edge passes over up to as many empty levels that are spread over fewer than ten atoms.", "run_times": ["r²SCAN and HSE06 on the channel's crystal in our DFT code (8 atoms): 8 s on 16 vCPUs (Intel Xeon).", "melt, quench and vibrations of the glass with PET-MAD, 6 runs (116 atoms): 1,499 to 2,337 s each on 4 vCPUs (AMD EPYC, Intel Xeon).", "r²SCAN relaxation of the glass in our DFT code, 6 runs (116 atoms): 326 to 1,073 s each on 16 vCPUs (AMD EPYC, Intel Xeon).", "levels of the glass in our DFT code, once with HSE06 and twice with dielectric-dependent PBE0, 6 runs (116 atoms): 380 to 905 s each on 16 vCPUs (AMD EPYC, Intel Xeon).", "melt and quench of the insulator on the channel with PET-MAD, 10 runs (267 atoms): 1,187 to 3,326 s each on 16 vCPUs (AMD EPYC, Intel Xeon).", "r²SCAN relaxation of the stack in our DFT code, 10 runs (363 atoms): 190 to 526 s each on 16 vCPUs (AMD EPYC, Intel Xeon)."]}